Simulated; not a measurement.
{"property": "binding energies and charge levels of a defect pair", "host": "4H-SiC", "formula": "SiC", "space_group": "P6_3mc", "defect": "B on a site of C next to a vacancy of C", "symbol": "B_C–v_C", "method": "The defects' values and the gaps are calculated by DFT, and not measured. The main ones are the hybrid HSE06's, with r²SCAN's beside them where those were obtained. The program is the DFT code, a plane-wave PAW code, at 420 eV, with one mean-value k-point in each supercell. In every functional the cell is held at r²SCAN's lattice, and the host's sites and the distances between them are r²SCAN's. At each charge r²SCAN relaxed many starts in the small cell (sites, bonds made or broken, spins and random moves), and the best of those in the main cell. HSE06 then relaxed the best few at the charges that might be stable, with further starts where a carrier might settle on one atom. In the main cell the lowest states' energies add r²SCAN's change from that k-point to a 2×2×2 mesh. Charged cells have Kumagai and Oba's correction (Phys. Rev. B 89, 195205), by our own code, with the static permittivity. Band edges are the perfect crystal's in the same functional, a hybrid's from a coarse mesh plus r²SCAN's change to a fine one, and they aren't shifted to the measured gap. As a check of the size, r²SCAN's lowest structures were relaxed again in the large cell. There is no spin–orbit coupling, dispersion term or vibrational energy. Each run's spin is collinear and fixed. Open shells with no net spin were tried only on dangling bonds in a covalent crystal, or where some moments had turned over by themselves. Holes on separate anions were mostly tried only with parallel spins, so their net spin is undecided.", "known_error": "Against 60 measured levels of pairs, most of them in Si and none a deep one in an oxide, this method's HSE06 missed by 0.09 eV on average and by at most 0.42, so close levels or spins may be in the wrong order, and 14 of the 60 came out metastable or at or beyond a band's edge. Against 18 measured binding energies HSE06 missed by 0.21 eV on average and by at most 0.74, nearly always binding too strongly. Other functionals' values weren't checked against measurements. Levels in wide-gap oxides and nitrides are probably less sure, since they move with the share of exact exchange. The large cell moved about 95% of r²SCAN's levels and bindings by 0.09 eV or less, though it tends to move a layered host's further. Searching 61 defects again, with three times the random moves, found a lower state in HSE06 for 5 of them, by 0.2 to 0.5 eV, and at 7 of 183 stable charges.", "definitions": "The two parts are nearest neighbours of their kinds of site, and an interstitial lies beside its partner or on an atom beside it. A binding energy is the separate parts' energy less the pair's, so it's positive where they attract. At a fixed charge the parts share it in the cheapest way that their counted states allow, which may leave a hole (h⁺) or an electron (e⁻) to the crystal. At a given Fermi level each has its own stable charge, and electrons come and go at that level. A neutral defect is the lowest of its neutral state and its charged ones with their carriers given to the crystal, at the band's edge or self-trapped. Each charge has the lowest sites, shape and spin that were found for it, so a level may join states on unlike sites. Levels are thermodynamic. Stable charges, structures and unlabelled values are HSE06's. A level at or just beyond an edge is of a localised state, and may lie inside the real gap, above all where HSE06's is too narrow. Another functional's values are for the same charges, from its own valence band, and may lie outside its own gap. They're left out where no such state was obtained in it, or its lowest isn't counted. A state isn't counted if a carrier has over 30% of its weight spread on the far half of the atoms, so shallow, hydrogen-like levels are missing, and such a donor or acceptor shows as charged across the gap. Nor is one in which the host breaks down at an extreme charge, by joining its anions with more holes than the parts bring or by further atoms leaving their sites, though most that have a milder charge's shape do count, as do most pairs with v_O at +2. Such states weren't searched in full. A state's energy is its cell's less the perfect cell's, with its electrons exchanged at the valence band's top and no reservoir for its atoms. Its nearest atoms are in Å from its middle. An atom's moment is the spin in its share of the cell, which can be a neighbour's dangling bond's. A small v is a vacancy.", "notes_with_values_in_HSE06_unless_they_name_another_method": [], "band_gap_eV": {"HSE06": 3.14, "r2SCAN": 2.6}, "binding_energies": {"at_fixed_charge": [{"reaction": "B_C(-1) + v_C(+2) → B_C–v_C(+1)", "binding_eV": {"HSE06": 1.16, "r2SCAN": 1.15, "r2SCAN_in_the_large_cell": 1.12}}, {"reaction": "B_C(-1) + v_C(+1) → B_C–v_C(0)", "binding_eV": {"HSE06": 0.88, "r2SCAN": 0.86, "r2SCAN_in_the_large_cell": 0.84}}, {"reaction": "B_C(-1) + v_C(0) → B_C–v_C(-1)", "binding_eV": {"HSE06": 0.65, "r2SCAN": 0.62, "r2SCAN_in_the_large_cell": 0.6}}], "by_fermi_level_in_HSE06": [{"fermi_level": "the valence band's top", "reaction": "B_C(+1) + v_C(+2) + 2 e⁻ → B_C–v_C(+1)", "binding_eV": {"HSE06": 0.47}}, {"fermi_level": "mid-gap", "reaction": "B_C(-1) + v_C(+2) → B_C–v_C(+1)", "binding_eV": {"HSE06": 1.16}}, {"fermi_level": "the conduction band's bottom", "reaction": "B_C(-1) + v_C(-2) → B_C–v_C(-1) + 2 e⁻", "binding_eV": {"HSE06": -0.17}}], "between_neutral_defects_in_HSE06": {"binding_eV": {"HSE06": 2.03}, "with_their_carriers_in_the_crystal": []}}, "stable_charges_in_HSE06": [1, 0, -1], "charge_transition_levels": [{"transition": "(+1/0)", "above_valence_band_eV": {"HSE06": 1.94, "r2SCAN": 1.5, "r2SCAN_in_the_large_cell": 1.5}, "below_conduction_band_in_HSE06_eV": 1.2}, {"transition": "(0/-1)", "above_valence_band_eV": {"HSE06": 1.98, "r2SCAN": 1.69, "r2SCAN_in_the_large_cell": 1.67}, "below_conduction_band_in_HSE06_eV": 1.16}], "levels_at_or_just_beyond_an_edge_in_HSE06": [{"transition": "(-1/-2)", "above_valence_band_eV": {"HSE06": 3.16, "r2SCAN": 2.68, "r2SCAN_in_the_large_cell": 2.68}, "below_conduction_band_in_HSE06_eV": -0.02}], "parts_alone": {"B_C": {"stable_charges_in_HSE06": [1, 0, -1], "charge_transition_levels": [{"transition": "(+1/0)", "above_valence_band_eV": {"HSE06": 0.09, "r2SCAN": -0.1, "r2SCAN_in_the_large_cell": -0.04}, "below_conduction_band_in_HSE06_eV": 3.05}, {"transition": "(0/-1)", "above_valence_band_eV": {"HSE06": 0.6, "r2SCAN": 0.34, "r2SCAN_in_the_large_cell": 0.31}, "below_conduction_band_in_HSE06_eV": 2.54}]}, "v_C": {"stable_charges_in_HSE06": [2, 1, 0, -1, -2], "charge_transition_levels": [{"transition": "(+2/+1)", "above_valence_band_eV": {"HSE06": 1.66, "r2SCAN": 1.21, "r2SCAN_in_the_large_cell": 1.21}, "below_conduction_band_in_HSE06_eV": 1.48}, {"transition": "(+1/0)", "above_valence_band_eV": {"HSE06": 1.75, "r2SCAN": 1.45, "r2SCAN_in_the_large_cell": 1.42}, "below_conduction_band_in_HSE06_eV": 1.39}, {"transition": "(0/-1)", "above_valence_band_eV": {"HSE06": 2.72, "r2SCAN": 2.23, "r2SCAN_in_the_large_cell": 2.26}, "below_conduction_band_in_HSE06_eV": 0.42}, {"transition": "(-1/-2)", "above_valence_band_eV": {"HSE06": 2.74, "r2SCAN": 2.35, "r2SCAN_in_the_large_cell": 2.34}, "below_conduction_band_in_HSE06_eV": 0.4}]}}, "states": [{"method": "HSE06, with r²SCAN's change to the finer mesh in its energy", "charge": 3, "stable_for_fermi_levels_eV": null, "net_spin_μB": 2, "structure": "One B lies on a 4-fold site of C, with 4 Si at 1.93 to 2.07 Å. A 4-fold site of C is empty, 2.96 Å from the B. Its largest moments, in μB, are 0.62 on B and 0.10 on Si.", "energy_eV": {"HSE06": 350.477}, "of_which_Kumagai_Oba_correction_eV": 1.172}, {"method": "HSE06, with r²SCAN's change to the finer mesh in its energy", "charge": 2, "stable_for_fermi_levels_eV": null, "net_spin_μB": 1, "structure": "One B lies on a 4-fold site of C, with 4 Si at 1.91 to 2.01 Å. A 4-fold site of C is empty, 3.01 Å from the B. Its largest moments, in μB, are 0.34 on B.", "energy_eV": {"HSE06": 349.717}, "of_which_Kumagai_Oba_correction_eV": 0.475}, {"method": "HSE06, with r²SCAN's change to the finer mesh in its energy", "charge": 1, "stable_for_fermi_levels_eV": [0.0, 1.94], "net_spin_μB": 0, "structure": "One B lies on a 4-fold site of C, with 4 Si at 1.87 to 1.96 Å. A 4-fold site of C is empty, 3.04 Å from the B.", "energy_eV": {"HSE06": 349.533}, "of_which_Kumagai_Oba_correction_eV": 0.091, "nearest_atoms": ["B -0.75 -1.32 -0.01", "Si -0.94 0.39 0.72", "Si 0.78 -2.26 0.66", "Si -0.80 -1.35 -1.92", "Si 0.75 3.15 0.66", "Si -2.35 -2.23 0.65", "Si 2.37 0.39 0.67", "Si 0.76 1.32 -2.05"], "next_state_found": {"method": "HSE06, with r²SCAN's change to the finer mesh in its energy", "higher_by_eV": {"HSE06": 0.04}, "net_spin_μB": 0, "structure": "One B lies on a 4-fold site of C, with 4 Si at 1.86 to 1.96 Å. A 4-fold site of C is empty, 3.06 Å from the B."}}, {"method": "HSE06, with r²SCAN's change to the finer mesh in its energy", "charge": 0, "stable_for_fermi_levels_eV": [1.94, 1.98], "net_spin_μB": 1, "structure": "One B lies on a 4-fold site of C, with 4 Si at 1.92 to 1.96 Å. A 4-fold site of C is empty, 2.97 Å from the B. Its largest moments, in μB, are 0.19 on Si, 0.17 on Si, 0.12 on Si and 0.12 on Si.", "energy_eV": {"HSE06": 351.476}, "of_which_Kumagai_Oba_correction_eV": 0, "nearest_atoms": ["B 0.74 1.28 0.00", "Si 0.84 -2.18 0.54", "Si -2.32 -2.10 0.69", "Si 2.36 0.47 0.64", "Si 0.79 1.37 -1.92", "Si -0.86 0.50 0.72", "Si -0.64 -1.33 -1.93", "Si 0.76 3.14 0.64"], "next_state_found": {"method": "HSE06, with r²SCAN's change to the finer mesh in its energy", "higher_by_eV": {"HSE06": 0.06}, "net_spin_μB": 1, "structure": "One B lies on a 4-fold site of C, with 4 Si at 1.90 to 1.96 Å. A 4-fold site of C is empty, 2.99 Å from the B. Its largest moments, in μB, are 0.26 on Si, 0.15 on Si and 0.13 on Si."}}, {"method": "HSE06, with r²SCAN's change to the finer mesh in its energy", "charge": -1, "stable_for_fermi_levels_eV": [1.98, 3.14], "net_spin_μB": 0, "structure": "One B lies on a 4-fold site of C, with 4 Si at 1.93 to 1.99 Å. A 4-fold site of C is empty, 2.89 Å from the B.", "energy_eV": {"HSE06": 353.453}, "of_which_Kumagai_Oba_correction_eV": 0.225, "nearest_atoms": ["B 0.72 1.26 0.01", "Si 0.83 -2.12 0.38", "Si -0.93 0.40 0.72", "Si -2.26 -1.94 0.71", "Si -0.50 -1.35 -1.83", "Si 2.37 0.48 0.62", "Si 0.82 1.38 -1.92", "Si 0.77 3.13 0.63"], "next_state_found": {"method": "HSE06, with r²SCAN's change to the finer mesh in its energy", "higher_by_eV": {"HSE06": 0.04}, "net_spin_μB": 0, "structure": "One B lies on a 4-fold site of C, with 4 Si at 1.92 to 2.00 Å. A 4-fold site of C is empty, 2.88 Å from the B."}}, {"method": "HSE06, with r²SCAN's change to the finer mesh in its energy", "charge": -2, "stable_for_fermi_levels_eV": null, "net_spin_μB": 1, "structure": "One B lies on a 4-fold site of C, with 4 Si at 1.92 to 2.00 Å. A 4-fold site of C is empty, 2.88 Å from the B. Of the host's other atoms, these have drawn together: Si–Si from 3.08 to 2.51 Å. Its largest moments, in μB, are 0.23 on Si and 0.21 on Si.", "energy_eV": {"HSE06": 356.617}, "of_which_Kumagai_Oba_correction_eV": 0.764}, {"method": "HSE06, with r²SCAN's change to the finer mesh in its energy", "charge": -3, "stable_for_fermi_levels_eV": null, "net_spin_μB": 0, "structure": "One B lies on a 4-fold site of C, with 4 Si at 1.92 to 1.99 Å. A 4-fold site of C is empty, 2.93 Å from the B. Of the host's other atoms, these have drawn together: Si–Si from 3.08 to 2.53 Å, Si–Si from 3.08 to 2.40 Å and Si–Si from 3.08 to 2.52 Å.", "energy_eV": {"HSE06": 359.835}, "of_which_Kumagai_Oba_correction_eV": 1.596}], "search": {"charges_tried": [-5, -4, -3, -2, -1, 0, 1, 2, 3], "r2SCAN_relaxations_in_the_small_cell": 508, "r2SCAN_relaxations_in_the_main_cell": 103, "HSE06_relaxations": 28}, "host_crystal": {"lattice": "relaxed in r²SCAN", "primitive_cell_Å": ["3.0775 0.0000 0.0000", "-1.5388 2.6652 0.0000", "0.0000 0.0000 10.0765"], "atoms_Å": ["Si 0.0000 0.0000 10.0762", "Si 0.0000 0.0000 5.0380", "Si 0.0000 1.7768 2.5194", "Si 1.5388 0.8884 7.5577", "C 0.0000 0.0000 1.8885", "C 0.0000 0.0000 6.9268", "C 0.0000 1.7768 4.4143", "C 1.5388 0.8884 9.4526"], "static_permittivity_in_r2SCAN_xx_yy_zz": [9.7, 9.7, 10.4], "supercells": {"small": {"atoms": 96, "nearest_image_Å": 10.7}, "main": {"atoms": 160, "nearest_image_Å": 12.3, "matrix": [[0, 4, 0], [2, -1, -1], [-5, -2, 0]], "k_point": [0.188, 0.145, 0.25]}, "large": {"atoms": 320, "nearest_image_Å": 15.9}}}, "run_times": ["search of many r²SCAN relaxations, four at a time, in the small cell, 14 runs (95 to 96 atoms): 548 to 1,205 s each on 16 vCPUs (AMD EPYC).", "r²SCAN relaxation, in the main cell, 104 runs: 25 to 194 s each on 8 vCPUs (AMD EPYC).", "HSE06 band edges, in the primitive cell (8 atoms): 8 s on 32 vCPUs (AMD EPYC).", "r²SCAN band edges, in the primitive cell, 2 runs (8 atoms): 6 to 10 s each on 32 vCPUs (AMD EPYC).", "HSE06 relaxation, in the main cell, 29 runs: 5 to 17 s each on one H100.", "r²SCAN single point, in the main cell on 2×2×2 k-points, 46 runs: 28 to 128 s each on 16 vCPUs (AMD EPYC).", "r²SCAN single point, in the main cell, 21 runs: 19 to 61 s each on 8 vCPUs (AMD EPYC).", "r²SCAN relaxation, in the large cell: 31 s on 32 vCPUs (AMD EPYC).", "r²SCAN relaxation, in the large cell, 6 runs: 4 to 7 s each on one H100."]}